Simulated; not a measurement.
{"material": "amorphous Zn₀.₈La₀.₂O₁.₁ on monolayer MoSe₂", "family": "amorphous insulators on monolayer channels", "design": {"channel": "MoSe2", "host": "Zn", "guest": "La", "share": 0.2, "nitrogen": 0}, "what": "one periodic stack of amorphous Zn₀.₈La₀.₂O₁.₁ and monolayer MoSe₂, with two interfaces", "formula": "La14Mo12Zn56H8O81Se24", "method": "A stack is periodic, with one perfect trigonal prismatic sheet of 12 formula units between the two faces of a film of the insulator. The film was melted and quenched alone by the learned potential PET-MAD, with every mass set to 25 u, and four hydrogens on each face, which extra anions balance (two H₂O in an oxide). Restraints kept it within 21 Å, the anions apart, and each hydrogen on an anion near its face. That potential, with D3's dispersion, laid the sheet on the film and set the stack's height. Then r²SCAN+rVV10 relaxed its atoms for up to about eight steps at Γ, and r²SCAN at one other k-point lined up the sheet and the film's middle by the potentials at their atoms. The insulator's edges are medians over 6 cells of the glass alone, which PET-MAD quenched and r²SCAN relaxed. They are from PBE0 with 1/ε∞ of exact exchange, in one snapshot of PET-MAD's zero-point and 300 K vibrations. The sheet is cut from the 2H crystal, as r²SCAN+rVV10 relaxes that. Its edges are the free sheet's in HSE06, each moved as spin–orbit coupling moves r²SCAN's. The code is our DFT code, but for the crystal, the spin–orbit shifts and the glass's ε∞, which are VASP's.", "check_against_measurements": {"summary": "This method failed its check, against 20 barriers for holes by photoemission on MoS₂ and WS₂ of one or more layers. A change of insulator was 1.31 eV off (root mean square), where 0.5 was allowed and predicting no change gives 1.28. The values were 1.0 eV off, and the worst, one each of TiO₂ and ZnO, 2.5 eV. Three changes of channel on silica were 0.95 eV off, against 0.57. Six conduction edges by internal photoemission were from 0.4 eV too low to 1.4 eV too high. These figures are from before hydrogen was tethered to the anions in the melt. The channel's gap, which the barrier for electrons subtracts, is unchecked, as are the density, the permittivity and the bonds.", "properties": {}}, "caveats": ["The barriers rest on the dipoles of the film's faces, which the potential and the assumed amount of hydrogen set, and the standard errors leave that out. The potential feels no long-range field, and nothing keeps a film unpolarised. So a stack's barriers are for the film's middle, between faces whose own can differ by 2 eV. An insulator that is grown on a sheet may meet it quite differently, and its screening of the sheet's gap isn't included.", "A stack has a gap if r²SCAN gives it over 0.3 eV at its one k-point. The others are averaged in, and the mean is unsound if they are the majority.", "By our own rule, a cell is partly crystallised if its cations' strongest Bragg peak is over half a perfect crystal's. Glassy ones have 0.15 to 0.4 of it, and some lie between.", "The hybrid's gaps of these glasses can miss those of real films by about 2 eV either way. Silica's is 9.9 eV against a measured 8.9 (Afanas'ev and Stesmans, 2000).", "The quick quench leaves defects in some films, such as molecules of water, or silicon with under four anions."], "this_stack": {"electron_barrier_ev": 0.645, "hole_barrier_ev": 1.194, "r2scan_gap_at_one_k_point_ev": 1.692}, "mean_of_all_stacks": {"electron_barrier_ev": 1.01, "hole_barrier_ev": 0.829, "percent_with_a_gap": 100.0}, "partly_crystallised": false, "strongest_bragg_peak_of_the_cations": 0.134, "closest_pair_across_without_hydrogen": {"atoms": "Se–Zn", "angstrom": 2.74}, "hydrogens_on_no_anion": 0, "oxygens_with_two_or_more_hydrogens": 0, "quench_ps": 16.5, "structure_from_learned_potential": {"lattice_angstrom": [[11.46, 0.0, 0.0], [-5.73, 9.924, 0.0], [0.0, 0.0, 27.42]], "sites_fractional": [["Mo", 0.1393, 0.6689, 0.0557], ["Se", 0.8057, 0.3353, 0.9954], ["Se", 0.8038, 0.3355, 0.1166], ["Mo", 0.3054, 0.0015, 0.0552], ["Se", 0.9705, 0.668, 0.9962], ["Se", 0.9713, 0.668, 0.1158], ["Mo", 0.1377, 0.1694, 0.0565], ["Se", 0.8056, 0.8371, 0.9961], ["Se", 0.8051, 0.8343, 0.1171], ["Mo", 0.3036, 0.5015, 0.0558], ["Se", 0.9699, 0.1684, 0.9975], ["Se", 0.9719, 0.1694, 0.1175], ["Mo", 0.4708, 0.837, 0.0552], ["Se", 0.1373, 0.5007, 0.9954], ["Se", 0.1389, 0.5032, 0.1165], ["Mo", 0.4706, 0.3352, 0.0559], ["Se", 0.1377, 0.0033, 0.9954], ["Se", 0.1398, 0.0022, 0.1158], ["Mo", 0.6387, 0.6692, 0.0559], ["Se", 0.3032, 0.3347, 0.9957], ["Se", 0.3054, 0.3364, 0.1167], ["Mo", 0.8053, 0.0023, 0.0574], ["Se", 0.4715, 0.6685, 0.9951], ["Se", 0.4705, 0.671, 0.1148], ["Mo", 0.6389, 0.1694, 0.0558], ["Se", 0.3038, 0.8349, 0.9946], ["Se", 0.3051, 0.8362, 0.1159], ["Mo", 0.8041, 0.5007, 0.0556], ["Se", 0.4721, 0.1696, 0.9951], ["Se", 0.4711, 0.1683, 0.116], ["Mo", 0.9717, 0.8358, 0.056], ["Se", 0.6364, 0.5023, 0.9958], ["Se", 0.6385, 0.5014, 0.1158], ["Mo", 0.9713, 0.3356, 0.0566], ["Se", 0.6412, 0.0033, 0.9962], ["Se", 0.6365, 0.0022, 0.1165], ["Zn", 0.6108, 0.1284, 0.6605], ["O", 0.6265, 0.4672, 0.4811], ["O", 0.66, 0.9116, 0.3862], ["O", 0.5907, 0.1972, 0.4883], ["Zn", 0.8034, 0.1663, 0.2869], ["Zn", 0.2342, 0.3198, 0.6164], ["La", 0.6398, 0.1227, 0.4105], ["Zn", 0.8183, 0.7176, 0.3345], ["Zn", 0.7756, 0.3575, 0.8754], ["O", 0.7964, 0.091, 0.4749], ["O", 0.2157, 0.1432, 0.3385], ["Zn", 0.595, 0.8462, 0.2912], ["O", 0.5258, 0.0098, 0.5709], ["O", 0.0637, 0.5257, 0.6819], ["O", 0.615, 0.2262, 0.8374], ["Zn", 0.8811, 0.6665, 0.898], ["O", 0.767, 0.7157, 0.5886], ["O", 0.4388, 0.1426, 0.6543], ["Zn", 0.0433, 0.7136, 0.652], ["O", 0.6499, 0.2058, 0.7297], ["O", 0.49, 0.712, 0.581], ["Zn", 0.5228, 0.7212, 0.3751], ["Zn", 0.2516, 0.5999, 0.3325], ["O", 0.0172, 0.8362, 0.3227], ["O", 0.1672, 0.4015, 0.3466], ["Zn", 0.4896, 0.3232, 0.6433], ["Zn", 0.313, 0.1626, 0.2706], ["Zn", 0.0748, 0.0243, 0.6401], ["O", 0.8437, 0.6745, 0.4014], ["Zn", 0.051, 0.8782, 0.7287], ["La", 0.8199, 0.4161, 0.6914], ["O", 0.3221, 0.2852, 0.517], ["Zn", 0.465, 0.2718, 0.485], ["O", 0.1043, 0.0527, 0.7064], ["La", 0.3826, 0.1188, 0.8613], ["O", 0.7419, 0.4886, 0.8949], ["Zn", 0.0943, 0.5299, 0.6117], ["Zn", 0.2175, 0.3793, 0.521], ["O", 0.6264, 0.0207, 0.2788], ["O", 0.2805, 0.3118, 0.2603], ["La", 0.9682, 0.9499, 0.8614], ["O", 0.6097, 0.7038, 0.6955], ["O", 0.9272, 0.3144, 0.7486], ["O", 0.3131, 0.0018, 0.2573], ["O", 0.447, 0.4718, 0.7743], ["O", 0.7057, 0.4996, 0.7787], ["Zn", 0.5888, 0.8947, 0.6058], ["Zn", 0.3395, 0.5563, 0.7877], ["O", 0.8458, 0.3467, 0.2954], ["O", 0.205, 0.6906, 0.5064], ["O", 0.0765, 0.8708, 0.6106], ["Zn", 0.314, 0.6674, 0.556], ["O", 0.526, 0.5523, 0.3794], ["Zn", 0.4674, 0.0277, 0.2887], ["O", 0.9928, 0.9622, 0.5123], ["O", 0.0583, 0.8055, 0.8911], ["Zn", 0.591, 0.5382, 0.7303], ["O", 0.9659, 0.5827, 0.5924], ["O", 0.0382, 0.1846, 0.8936], ["O", 0.8176, 0.9766, 0.8086], ["O", 0.5303, 0.9318, 0.6705], ["O", 0.064, 0.584, 0.3402], ["Zn", 0.8542, 0.0345, 0.3714], ["O", 0.2219, 0.3686, 0.6854], ["O", 0.7125, 0.7827, 0.491], ["O", 0.3965, 0.3348, 0.8782], ["Zn", 0.0091, 0.5703, 0.5205], ["Zn", 0.8783, 0.7985, 0.458], ["O", 0.3397, 0.6987, 0.3931], ["Zn", 0.9328, 0.5527, 0.2837], ["O", 0.1955, 0.4587, 0.5802], ["O", 0.8998, 0.687, 0.6981], ["Zn", 0.6918, 0.3627, 0.3246], ["O", 0.4375, 0.6761, 0.3051], ["O", 0.431, 0.435, 0.6137], ["O", 0.4057, 0.18, 0.773], ["Zn", 0.4508, 0.0098, 0.5075], ["La", 0.3138, 0.9361, 0.6106], ["Zn", 0.3366, 0.8675, 0.3963], ["O", 0.5031, 0.28, 0.3037], ["La", 0.3813, 0.6005, 0.6573], ["O", 0.694, 0.3568, 0.3966], ["O", 0.9567, 0.9771, 0.4104], ["Zn", 0.1278, 0.8659, 0.2635], ["O", 0.0534, 0.979, 0.2341], ["O", 0.427, 0.6736, 0.8475], ["O", 0.9004, 0.3103, 0.8567], ["O", 0.8935, 0.3909, 0.4951], ["Zn", 0.0323, 0.4277, 0.8099], ["O", 0.4442, 0.032, 0.3608], ["La", 0.756, 0.1764, 0.5527], ["O", 0.3469, 0.6751, 0.7359], ["Zn", 0.5618, 0.8275, 0.7257], ["Zn", 0.4412, 0.8512, 0.8354], ["O", 0.4744, 0.969, 0.8902], ["Zn", 0.985, 0.3863, 0.3489], ["O", 0.964, 0.7089, 0.4983], ["O", 0.1193, 0.1504, 0.5912], ["Zn", 0.748, 0.6732, 0.6569], ["Zn", 0.1826, 0.0965, 0.5342], ["Zn", 0.6585, 0.5158, 0.4098], ["O", 0.7727, 0.0021, 0.5859], ["Zn", 0.1731, 0.6684, 0.7335], ["Zn", 0.1044, 0.9779, 0.3743], ["O", 0.0492, 0.6031, 0.7901], ["O", 0.2764, 0.9896, 0.5248], ["O", 0.3676, 0.5476, 0.4855], ["La", 0.5311, 0.5162, 0.2866], ["Zn", 0.9388, 0.2901, 0.4507], ["Zn", 0.5959, 0.3047, 0.7763], ["O", 0.7628, 0.5477, 0.2992], ["La", 0.5588, 0.5751, 0.5389], ["O", 0.061, 0.6827, 0.2393], ["O", 0.1669, 0.8595, 0.4127], ["O", 0.3053, 0.8995, 0.8126], ["O", 0.7654, 0.7391, 0.8738], ["Zn", 0.7416, 0.3945, 0.4688], ["O", 0.7631, 0.2686, 0.6285], ["O", 0.7321, 0.7938, 0.2937], ["Zn", 0.0219, 0.7023, 0.3777], ["O", 0.389, 0.2514, 0.4213], ["Zn", 0.8891, 0.6359, 0.7742], ["Zn", 0.8236, 0.8944, 0.5511], ["O", 0.2648, 0.7143, 0.619], ["O", 0.1926, 0.833, 0.7009], ["Zn", 0.0729, 0.3683, 0.7091], ["La", 0.5853, 0.5345, 0.8534], ["O", 0.6453, 0.4688, 0.6744], ["La", 0.757, 0.1446, 0.7973], ["O", 0.5151, 0.5374, 0.2094], ["O", 0.992, 0.8198, 0.793], ["La", 0.4042, 0.9939, 0.7379], ["Zn", 0.9754, 0.0844, 0.4696], ["Zn", 0.4015, 0.1807, 0.3622], ["La", 0.2431, 0.2384, 0.7584], ["O", 0.8729, 0.2233, 0.3855], ["Zn", 0.345, 0.6958, 0.4634], ["O", 0.1822, 0.1105, 0.8298], ["O", 0.1824, 0.3907, 0.8096], ["Zn", 0.9051, 0.9353, 0.275], ["Zn", 0.1271, 0.2379, 0.3109], ["Zn", 0.9385, 0.7403, 0.5659], ["Zn", 0.1219, 0.7793, 0.8302], ["La", 0.3066, 0.389, 0.4166], ["O", 0.0971, 0.2823, 0.4664], ["Zn", 0.6586, 0.8959, 0.4603], ["O", 0.5578, 0.9328, 0.7781], ["O", 0.4792, 0.9016, 0.4597], ["O", 0.9308, 0.1058, 0.3033], ["Zn", 0.1538, 0.8378, 0.4846], ["Zn", 0.2138, 0.2868, 0.8666], ["H", 0.0421, 0.9769, 0.1992], ["H", 0.5227, 0.5957, 0.1831], ["H", 0.0363, 0.671, 0.2053], ["H", 0.2756, 0.3366, 0.2271], ["H", 0.3714, 0.6366, 0.876], ["H", 0.5274, 0.969, 0.9173], ["H", 0.7396, 0.8884, 0.8129], ["H", 0.9887, 0.2327, 0.889]]}, "structure_after_r2scan": {"lattice_angstrom": [[11.46, 0.0, 0.0], [-5.73, 9.924, 0.0], [0.0, 0.0, 27.42]], "sites_fractional": [["Mo", 0.0968, 0.6853, 0.0562], ["Se", 0.7621, 0.3493, 0.9959], ["Se", 0.7613, 0.3516, 0.1176], ["Mo", 0.262, 0.0163, 0.0556], ["Se", 0.9278, 0.6839, 0.9966], ["Se", 0.9279, 0.6835, 0.1164], ["Mo", 0.0952, 0.1858, 0.0563], ["Se", 0.7618, 0.853, 0.9961], ["Se", 0.7618, 0.849, 0.1182], ["Mo", 0.2618, 0.5173, 0.0563], ["Se", 0.9266, 0.1838, 0.9967], ["Se", 0.9303, 0.1857, 0.1183], ["Mo", 0.4275, 0.8513, 0.0566], ["Se", 0.0945, 0.5167, 0.9957], ["Se", 0.0963, 0.5188, 0.1171], ["Mo", 0.4283, 0.3515, 0.0557], ["Se", 0.0944, 0.0183, 0.9953], ["Se", 0.0959, 0.0181, 0.1156], ["Mo", 0.596, 0.6843, 0.0565], ["Se", 0.2609, 0.351, 0.9952], ["Se", 0.2629, 0.3515, 0.1169], ["Mo", 0.7631, 0.0176, 0.0584], ["Se", 0.4289, 0.6849, 0.9957], ["Se", 0.4287, 0.6847, 0.1165], ["Mo", 0.5958, 0.1847, 0.057], ["Se", 0.2623, 0.85, 0.9947], ["Se", 0.2614, 0.8516, 0.1173], ["Mo", 0.7603, 0.5158, 0.0558], ["Se", 0.4298, 0.1842, 0.9952], ["Se", 0.4273, 0.1844, 0.1166], ["Mo", 0.9274, 0.8513, 0.0563], ["Se", 0.5948, 0.5183, 0.995], ["Se", 0.5954, 0.5165, 0.1164], ["Mo", 0.9281, 0.3509, 0.0572], ["Se", 0.5985, 0.0183, 0.9979], ["Se", 0.5941, 0.0176, 0.1181], ["Zn", 0.6219, 0.1215, 0.6609], ["O", 0.6357, 0.4607, 0.4798], ["O", 0.6738, 0.9043, 0.3857], ["O", 0.6002, 0.19, 0.487], ["Zn", 0.8213, 0.1623, 0.2875], ["Zn", 0.239, 0.3122, 0.6192], ["La", 0.6499, 0.1149, 0.4094], ["Zn", 0.8254, 0.7078, 0.3341], ["Zn", 0.7749, 0.3603, 0.8736], ["O", 0.8085, 0.0837, 0.4743], ["O", 0.2248, 0.1293, 0.3368], ["Zn", 0.6115, 0.8467, 0.2915], ["O", 0.5373, 0.003, 0.5705], ["O", 0.0745, 0.5324, 0.682], ["O", 0.6172, 0.2241, 0.8365], ["Zn", 0.879, 0.6709, 0.8985], ["O", 0.7789, 0.71, 0.5893], ["O", 0.4484, 0.1346, 0.6544], ["Zn", 0.0563, 0.7044, 0.6535], ["O", 0.6552, 0.2033, 0.73], ["O", 0.5018, 0.7056, 0.5817], ["Zn", 0.5364, 0.7153, 0.3738], ["Zn", 0.2669, 0.5941, 0.332], ["O", 0.0251, 0.8281, 0.3213], ["O", 0.1806, 0.3964, 0.3473], ["Zn", 0.4935, 0.3147, 0.6448], ["Zn", 0.3004, 0.1364, 0.2674], ["Zn", 0.0846, 0.013, 0.6397], ["O", 0.8529, 0.666, 0.4004], ["Zn", 0.06, 0.8673, 0.7279], ["La", 0.8256, 0.4138, 0.689], ["O", 0.3312, 0.2762, 0.5143], ["Zn", 0.475, 0.2637, 0.4829], ["O", 0.1039, 0.0416, 0.7064], ["La", 0.3876, 0.1182, 0.8617], ["O", 0.7424, 0.4906, 0.8965], ["Zn", 0.1041, 0.5252, 0.6115], ["Zn", 0.2289, 0.3705, 0.5226], ["O", 0.6421, 0.0216, 0.281], ["O", 0.2953, 0.3029, 0.2614], ["La", 0.9651, 0.95, 0.8588], ["O", 0.6182, 0.6981, 0.6979], ["O", 0.9334, 0.3318, 0.749], ["O", 0.3255, 0.9887, 0.2566], ["O", 0.4468, 0.4614, 0.7753], ["O", 0.7107, 0.4975, 0.7806], ["Zn", 0.5995, 0.8888, 0.6064], ["Zn", 0.343, 0.5492, 0.7884], ["O", 0.8613, 0.3433, 0.2947], ["O", 0.2158, 0.6815, 0.5059], ["O", 0.0873, 0.8592, 0.6112], ["Zn", 0.3252, 0.6572, 0.5556], ["O", 0.537, 0.5438, 0.3754], ["Zn", 0.4928, 0.0516, 0.2886], ["O", 0.0041, 0.9561, 0.513], ["O", 0.0576, 0.8113, 0.8914], ["Zn", 0.5939, 0.5296, 0.7321], ["O", 0.971, 0.5701, 0.5914], ["O", 0.0343, 0.1798, 0.8962], ["O", 0.9299, 0.067, 0.7879], ["O", 0.5411, 0.9263, 0.6715], ["O", 0.0771, 0.5793, 0.3389], ["Zn", 0.8679, 0.0281, 0.3714], ["O", 0.2233, 0.3652, 0.6867], ["O", 0.7238, 0.7752, 0.4914], ["O", 0.3999, 0.3371, 0.8825], ["Zn", 0.0195, 0.5619, 0.5196], ["Zn", 0.8889, 0.7906, 0.4579], ["O", 0.353, 0.6909, 0.3927], ["Zn", 0.9412, 0.5427, 0.2826], ["O", 0.2031, 0.4504, 0.5806], ["O", 0.9087, 0.6801, 0.6982], ["Zn", 0.7043, 0.3549, 0.3241], ["O", 0.4533, 0.6732, 0.3042], ["O", 0.4367, 0.4277, 0.6145], ["O", 0.4037, 0.178, 0.7726], ["Zn", 0.4626, 0.0021, 0.507], ["La", 0.3255, 0.9298, 0.6101], ["Zn", 0.3485, 0.8592, 0.3952], ["O", 0.5188, 0.2522, 0.2998], ["La", 0.3914, 0.5958, 0.6586], ["O", 0.7054, 0.3506, 0.3957], ["O", 0.9701, 0.9703, 0.4106], ["Zn", 0.1428, 0.8526, 0.2644], ["O", 0.0814, 0.9844, 0.2368], ["O", 0.4287, 0.6701, 0.8478], ["O", 0.9016, 0.3119, 0.8577], ["O", 0.9031, 0.3834, 0.4939], ["Zn", 0.0389, 0.4319, 0.8128], ["O", 0.4546, 0.0258, 0.362], ["La", 0.7669, 0.1695, 0.5526], ["O", 0.3575, 0.6731, 0.737], ["Zn", 0.5692, 0.8229, 0.7279], ["Zn", 0.4505, 0.8518, 0.8357], ["O", 0.4661, 0.9589, 0.8927], ["Zn", 0.998, 0.3818, 0.3489], ["O", 0.9749, 0.7018, 0.4981], ["O", 0.1368, 0.1434, 0.5918], ["Zn", 0.7557, 0.6702, 0.6584], ["Zn", 0.1946, 0.0895, 0.5334], ["Zn", 0.6661, 0.5062, 0.4084], ["O", 0.784, 0.9959, 0.586], ["Zn", 0.185, 0.6695, 0.7361], ["Zn", 0.1164, 0.9675, 0.3748], ["O", 0.0603, 0.6089, 0.7926], ["O", 0.2881, 0.9818, 0.5242], ["O", 0.3796, 0.5423, 0.4869], ["La", 0.5419, 0.5116, 0.284], ["Zn", 0.949, 0.2817, 0.4502], ["Zn", 0.5957, 0.3021, 0.7754], ["O", 0.7676, 0.538, 0.2972], ["La", 0.572, 0.5693, 0.5402], ["O", 0.0621, 0.6721, 0.2364], ["O", 0.1773, 0.8489, 0.4122], ["O", 0.3121, 0.8988, 0.8126], ["O", 0.765, 0.7445, 0.8753], ["Zn", 0.7517, 0.3885, 0.4685], ["O", 0.7715, 0.2612, 0.6279], ["O", 0.7472, 0.7896, 0.292], ["Zn", 0.0305, 0.6924, 0.3777], ["O", 0.402, 0.2506, 0.4185], ["Zn", 0.8955, 0.6308, 0.7754], ["Zn", 0.8357, 0.8877, 0.5517], ["O", 0.2764, 0.7076, 0.618], ["O", 0.2065, 0.8322, 0.7017], ["Zn", 0.0794, 0.3734, 0.7109], ["La", 0.5835, 0.5329, 0.8544], ["O", 0.6489, 0.4638, 0.6754], ["La", 0.7717, 0.1522, 0.7954], ["O", 0.4872, 0.548, 0.2106], ["O", 0.9917, 0.8182, 0.7924], ["La", 0.4155, 0.9955, 0.7389], ["Zn", 0.9871, 0.0774, 0.4698], ["Zn", 0.4123, 0.1759, 0.36], ["La", 0.2245, 0.2198, 0.7614], ["O", 0.8848, 0.2167, 0.3845], ["Zn", 0.3576, 0.6899, 0.463], ["O", 0.1884, 0.1069, 0.8358], ["O", 0.1848, 0.3888, 0.8129], ["Zn", 0.9281, 0.9291, 0.278], ["Zn", 0.1415, 0.2328, 0.3125], ["Zn", 0.9487, 0.7288, 0.5666], ["Zn", 0.1277, 0.7856, 0.8316], ["La", 0.3173, 0.386, 0.4178], ["O", 0.1078, 0.2759, 0.467], ["Zn", 0.671, 0.8888, 0.4601], ["O", 0.5793, 0.9334, 0.7812], ["O", 0.4914, 0.8938, 0.459], ["O", 0.9471, 0.0998, 0.3038], ["Zn", 0.1647, 0.8297, 0.4849], ["Zn", 0.2142, 0.2838, 0.8704], ["H", 0.0721, 0.9897, 0.2019], ["H", 0.4471, 0.6031, 0.2043], ["H", 0.027, 0.666, 0.204], ["H", 0.29, 0.3356, 0.2294], ["H", 0.3664, 0.6312, 0.8747], ["H", 0.5349, 0.9752, 0.9162], ["H", 0.9035, 0.9985, 0.7629], ["H", 0.9862, 0.229, 0.8901]]}, "definitions": "The barrier for holes is the channel's valence edge less the insulator's, and that for electrons is the insulator's conduction edge less the channel's. By our own rule, the glass's valence edge passes over one filled level for every 20 anions, which in oxides usually puts it 0.2 to 0.7 eV under the highest, and with nitrogen can put it further. Its conduction edge passes over up to as many empty levels that are spread over fewer than ten atoms.", "run_times": ["r²SCAN and HSE06 on the channel in our DFT code, 2 runs (3 to 12 atoms): 10 to 58 s each on 16 vCPUs (AMD EPYC).", "melt, quench and vibrations of the glass with PET-MAD, 6 runs (126 atoms): 1,980 to 3,028 s each on 4 vCPUs (AMD EPYC).", "r²SCAN relaxation of the glass in our DFT code, 6 runs (126 atoms): 146 to 790 s each on 16 vCPUs (AMD EPYC).", "levels of the glass in our DFT code, once with HSE06 and twice with dielectric-dependent PBE0, 6 runs (126 atoms): 514 to 876 s each on 16 vCPUs (AMD EPYC).", "melt and quench of the film with PET-MAD, 16 runs (159 atoms): 1,170 to 3,720 s each on 4 vCPUs (AMD EPYC, Intel Xeon).", "relaxation of the sheet on the film with PET-MAD and D3, 16 runs (195 atoms): 300 to 738 s each on 4 vCPUs (AMD EPYC, Intel Xeon).", "r²SCAN+rVV10 relaxation of the stack in our DFT code, 16 runs (195 atoms): 84 to 333 s each on 16 vCPUs (AMD EPYC, Intel Xeon)."]}